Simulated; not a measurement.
{"formula": "Ca2Au9Sn", "space_group": "R-3m", "property": "plasma frequency and Fermi velocity", "method": {"name": "r²SCAN", "program": "The DFT code and BoltzTraP2 26.3.1", "known_error": "In our tests on 28 metals, its plasma frequencies missed the measured ones by 13% in the median and were mostly too high, most of all in the magnets Fe and FeSn, at 1.7 and 2.6 times the measured."}, "notes": ["BoltzTraP2 interpolated the bands from 663 irreducible k-points. The sums over the Fermi surface are at 300 K, without spin–orbit coupling. The plasma frequency is Drude's, unscreened. All electrons are taken to have one mean free path λ, which isn't calculated. Correlations that make electrons heavier are left out."], "values": {"plasma_frequency_eV": 4.11, "rms_fermi_velocity_1e5_m_per_s": 7.2, "resistivity_times_mean_free_path_1e-16_ohm_m2": 22.5, "lowest_plasma_frequency_eV": 3.88, "highest_plasma_frequency_eV": 4.54, "resistivity_times_mean_free_path_along_best_axis_1e-16_ohm_m2": 19.9, "resistivity_times_mean_free_path_along_worst_axis_1e-16_ohm_m2": 24.2}, "structure": {"cell": {"a": 5.618, "c": 27.42}, "sites": [["Ca", "6c", 0, 0, 0.364], ["Au", "3a", 0, 0, 0], ["Au", "6c", 0, 0, 0.1669], ["Au", "18h", 0.164, 0.836, 0.7475], ["Sn", "3b", 0, 0, 0.5]], "relaxed_in": "r²SCAN", "starting_structure": "a calculated one from the Alexandria database"}, "ground_state": {"method": "r²SCAN", "program": "dft", "energy_above_hull_meV_per_atom": 101, "magnetic_order": "none"}, "notes_on_the_results": {"notes": ["The plasma frequency is 3.88 eV in the ab plane and 4.54 along c, with a root mean square of 4.11. On their own k-mesh, these sums have 0.26 states per eV and atom at the Fermi level.", "The resistivity times λ is 24.2 × 10⁻¹⁶ Ω m² in the ab plane and 19.9 along c, with a harmonic mean of 22.5."]}, "run_times": {"this_property": ["r²SCAN single point with band energies (12 atoms, 196 k-points, bands at 42 k-points): 46 s on 4 vCPUs (Intel Xeon).", "r²SCAN single point with band energies, 6 runs (12 atoms, 196 k-points): from 15 s (bands at 98 k-points) to 48 s (bands at 320 k-points) on 16 vCPUs (Intel Xeon), summing to 3.7 min.", "BoltzTraP2, band interpolation and Boltzmann transport, 4 runs (12 atoms, 5 bands): from 4 s (266 irreducible k-points) to 6 s (663 irreducible k-points) on 4 vCPUs (AMD EPYC), summing to 21 s.", "Together these used 63 vCPU-minutes."]}}